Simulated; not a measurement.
{"title": "the first reaction of F₂ near the Ge–Si back bond of (*Si)₂(*SiF)GeF, on Si₀.₅Ge₀.₅(100)-(2×1), with one F on each dimer atom, at site 3", "sort": "an etchant's first reaction at a bond", "process": "chemical etching, by neutral molecules or atoms in a vacuum, with no ions, light or solvent", "equation": "the surface + F₂(g) → F (on a further Ge44) + F (on its neighbour Si47 and the site's own Ge50), with the surface's Si47–Ge50 (the named bond) parted", "notation": "A star marks an atom that is bound to the rest of the solid, a dot a dangling bond, and (g) one molecule or atom in the gas.", "surface": "Si₀.₅Ge₀.₅(100)-(2×1), with one F on each dimer atom. It was made from the H-ended face, with F in place of each H.", "molecules": ["F₂, fluorine"], "method": {"slab": "The slab was cut from the bulk crystal, with 7 atomic layers and an H-capped back. The lowest 2 layers and their H are held. For this record DFT relaxed all but the 32 held atoms of the slab's 80 (Ge₂₈Si₂₈H₁₆F₈), in a periodic cell of 11.07 by 11.07 Å at 90° (1.22 nm²) that is 25 Å high.", "dft": "Plane-wave PAW DFT, with a cutoff of 570 eV (around which the plane waves fade out), a 2×2 mesh of k-points shifted from Γ by 0.5 and 0.5 of a step, Gaussian smearing of 0.01 eV and a dipole correction. Each gas is one molecule in a box, at the same cutoff. Structures were converged on r²SCAN+rVV10's own forces, to 0.03 eV/Å unless a doubt says otherwise, by our optimiser, in which a learned potential only chooses the next point. Each energy is then a single point with a search for lower electronic states, magnetic ones included. The values in HSE06-D3(BJ), rev-vdW-DF2 and RPBE are such single points on r²SCAN+rVV10's structures, and not those methods' own minima or saddles. RPBE has no dispersion term, so can put a state that dispersion binds, as it does a large adsorbed molecule, far too high.", "search": "Paths were searched with the potential PET-MAD (PET-MAD-S 1.6, learned from r²SCAN without spin), with D3(BJ) added. From 5 choices of reacting atoms it relaxed 80 poses with the bonds half made, tried to climb from 16 of them to saddles, and drove the bonds from 10 other starts, and found 10 paths, repeats included. The choices were of these sorts: end on; side on. 3 of the lowest paths were then tried in DFT. The record gives one that runs downhill from the gas if there is one, and otherwise the lowest, preferring those without side reactions. Each saddle has a negative curvature in DFT, and was followed down on both sides. A lower path, or another reaction altogether, may exist. Any barrier between the gas and the path's start wasn't searched for in DFT. Beside those counts, a second search from 40 new starts, with another learned potential, offered DFT no further path. Paths that begin after some other reaction were refused.", "zero_point_terms": "They are harmonic, from the vibrations of 8 atoms at and around the reacting bonds, with all the others held.", "warnings": "The optimiser's points go through the program's interface for dynamics, which can warn of a trajectory's energy whenever the search jumps to an unrelated structure. A real change of electronic state at a given structure shows against its single point, and is then listed as a doubt."}, "known_errors": ["Where 17 saddles from the same search were set against experiments, mostly for small molecules on silicon and metals, r²SCAN+rVV10's energy from the gas was off by 0.38 eV on average (70% of their mean size), and too low in 16. Against seven measured activation energies of eliminations from silanes, halodisilanes and germanes in the gas, r²SCAN+rVV10 with zero-point terms was off by 0.18 eV on average (8%), and missed our mark on the changes between like reactions (0.28 eV off, or about 100% of their mean size). On those molecules ωB97M-V (7%) and CCSD(T) (5%) met our marks. The highest step of one atom's removal didn't predict the measured activation energies of eight whole etches of Si and SiO₂, and missed our mark. Three of those, all by halogens or their atoms, had a stage for which no path to a stable product was found, and the other five were off by 0.8 eV on average (about 80%).", "In a random 44 steps with a whole barrier, a harder search from another seed moved that by a mean 0.04 eV (3%), and lowered no highest saddle by over 0.05 eV, but in two it found only a barrier 0.3 or 0.5 eV (5 or 48%) higher. Of eight with a partial or stray path, it lowered one by 1.05 eV (75% of those barriers' mean). Of 11 with no barrier, it gave a saddle in one. ", "Energies are electronic ones, extrapolated to no smearing, with no zero-point, thermal or entropy terms and no spin–orbit coupling. They hold for this slab and coverage, and the slab's size wasn't varied for this case.", "Only this bond was searched, so the etchant may react more easily at another. "], "doubts": ["The alloy is one random arrangement, with each layer half Ge and every dimer Si–Ge, whereas Ge gathers at a real face.", "Some of these results are doubtful; see the notes after them."], "reacting_bonds": {"mechanism_searched": "A search for the cleavage of just this bond found no path from the whole etchant and surface. So this one asked only for one F–F bond's parting beside it, and the equation tells what followed.", "how_the_search_began": "end on", "bonds_to_break": ["F81–F82"], "pairs_that_the_search_drew_together": ["Si47–F81"]}, "outcome": "One saddle was found on the path.", "values": [{"quantity": "barrier", "definition": "The energy of the saddle less that of the path's start.", "eV": {"r²SCAN+rVV10": 0.05, "HSE06-D3(BJ)": 0.13, "rev-vdW-DF2": 0.02, "RPBE": 0.09}, "agreement": "The slab's 3 methods with dispersion span 0.11 eV.", "zero_point_term_to_add_eV": {"r²SCAN+rVV10": -0.02}}, {"quantity": "saddle's energy from the gas", "definition": "The energy of the saddle less that of the reactants apart. It's negative where the saddle lies below the gas's level.", "eV": {"r²SCAN+rVV10": -0.22, "HSE06-D3(BJ)": 0.09, "rev-vdW-DF2": -0.17, "RPBE": 0.27}, "agreement": "The slab's 3 methods with dispersion disagree on the sign, and span 0.31 eV, or 141% of r²SCAN+rVV10's value. RPBE, without dispersion, has the opposite sign to r²SCAN+rVV10.", "zero_point_term_to_add_eV": {"r²SCAN+rVV10": 0.0}}, {"quantity": "reverse barrier", "definition": "The energy of the saddle less that of the path's end.", "eV": {"r²SCAN+rVV10": 4.84, "HSE06-D3(BJ)": 4.78, "rev-vdW-DF2": 4.69, "RPBE": 4.43}, "agreement": "The slab's 3 methods with dispersion span 0.15 eV, or 3% of r²SCAN+rVV10's value.", "zero_point_term_to_add_eV": {"r²SCAN+rVV10": -0.04}}, {"quantity": "largest rise", "definition": "Each method's own largest rise from one state to a later one, between the reactants and the products, among the states that it calculated. In r²SCAN+rVV10 it's from the path's start to the saddle.", "eV": {"r²SCAN+rVV10": 0.05, "HSE06-D3(BJ)": 0.13, "rev-vdW-DF2": 0.02, "RPBE": 0.27}, "agreement": "The slab's 3 methods with dispersion span 0.11 eV.", "zero_point_term_to_add_eV": {"r²SCAN+rVV10": -0.02}}, {"quantity": "adsorption energy", "definition": "The energy of the path's start less that of the reactants apart. It's negative where the gas binds, before it reacts. Only places near the reacting sites were searched.", "eV": {"r²SCAN+rVV10": -0.28, "HSE06-D3(BJ)": -0.04, "rev-vdW-DF2": -0.19, "RPBE": 0.18}, "agreement": "The slab's 3 methods with dispersion agree on the sign, and span 0.24 eV, or 86% of r²SCAN+rVV10's value. RPBE, without dispersion, has the opposite sign to r²SCAN+rVV10.", "zero_point_term_to_add_eV": {"r²SCAN+rVV10": 0.02}}, {"quantity": "reaction energy", "definition": "The energy of the path's end less that of the reactants apart. It's negative where the step releases energy. The product is the minimum in which this path ends, and may not be the lowest.", "eV": {"r²SCAN+rVV10": -5.06, "HSE06-D3(BJ)": -4.69, "rev-vdW-DF2": -4.86, "RPBE": -4.16}, "agreement": "The slab's 3 methods with dispersion agree on the sign, and span 0.37 eV, or 7% of r²SCAN+rVV10's value. RPBE, without dispersion, has the same sign as r²SCAN+rVV10.", "zero_point_term_to_add_eV": {"r²SCAN+rVV10": 0.04}}], "rate_constants": {"about": "log₁₀ of rates in s⁻¹ over one saddle at one site, by harmonic transition-state theory. Each takes its method's energies, and r²SCAN+rVV10's quantum vibrations of the atoms that the zero-point terms cover, with those under 50 cm⁻¹ raised to that. The spread is that of the methods with dispersion. It isn't the whole error, since tunnelling, other paths, anharmonic motion and the other atoms' entropy are left out. None is given where a barrier is too low for the theory, or from a molecule that the method binds by under 3kT. They haven't been checked against measurements, and aren't rates of growth or etching.", "tables": [{"of": "From the gas over the saddle. It's for a free site and an ideal gas at 1 Torr, and holds while adsorbed molecules mostly desorb again. None is given where they would mostly fill the site.", "rates": [{"celsius": 25, "log10_per_second": {"r²SCAN+rVV10": null, "HSE06-D3(BJ)": 1.0, "rev-vdW-DF2": null, "RPBE": -2.1}}, {"celsius": 250, "log10_per_second": {"r²SCAN+rVV10": null, "HSE06-D3(BJ)": 1.9, "rev-vdW-DF2": 4.4, "RPBE": 0.2}}, {"celsius": 600, "log10_per_second": {"r²SCAN+rVV10": 4.4, "HSE06-D3(BJ)": 2.6, "rev-vdW-DF2": 4.0, "RPBE": 1.5}, "spread_in_decades": 1.8}]}, {"of": "From the path's start over the saddle. The molecule can desorb instead, so this doesn't rank gases by how readily they react.", "rates": [{"celsius": 25, "log10_per_second": {"r²SCAN+rVV10": 11.8, "HSE06-D3(BJ)": null, "rev-vdW-DF2": null, "RPBE": null}}, {"celsius": 250, "log10_per_second": {"r²SCAN+rVV10": 12.1, "HSE06-D3(BJ)": null, "rev-vdW-DF2": null, "RPBE": null}}, {"celsius": 600, "log10_per_second": {"r²SCAN+rVV10": 12.3, "HSE06-D3(BJ)": null, "rev-vdW-DF2": null, "RPBE": null}}]}, {"of": "Backwards from the path's end over the saddle.", "rates": [{"celsius": 25, "log10_per_second": {"r²SCAN+rVV10": -68.3, "HSE06-D3(BJ)": -67.2, "rev-vdW-DF2": -65.8, "RPBE": -61.4}, "spread_in_decades": 2.5}, {"celsius": 250, "log10_per_second": {"r²SCAN+rVV10": -33.2, "HSE06-D3(BJ)": -32.6, "rev-vdW-DF2": -31.7, "RPBE": -29.2}, "spread_in_decades": 1.5}, {"celsius": 600, "log10_per_second": {"r²SCAN+rVV10": -14.5, "HSE06-D3(BJ)": -14.2, "rev-vdW-DF2": -13.7, "RPBE": -12.2}, "spread_in_decades": 0.8}]}]}, "notes": ["In the potential, 10 of the 10 paths that were found reached the product with no saddle."], "states": {"about": "All of these are r²SCAN+rVV10's, unless a key names another method. An atom's number is its place in the cell, and a bonded neighbour is any atom within about 1.3 times the sum of the covalent radii, which at a saddle can be a mere contact. Energies count from the surface before the step, with any arriving gas far away. An imaginary wavenumber is from DFT's curvature along a direction that the optimiser's model gave, so its size is a lower limit. Bader's charges are left out where their basins were doubtful, and on a slab with covalent bonds between like atoms, where their signs can mislead. Löwdin's are on another scale, and are too positive by the electrons that their orbitals miss, as their mean shows. A slab's gap and edges are those of the whole thin slab at its k-points, surface states and underside included, so they aren't the material's own. Those points omit Γ, so they can overstate even the slab's gap, and serve only to compare states. Where a molecule has no bound empty level, its LUMO is a state of its box. The dipole is the whole cell's, and is positive where its positive end is on top.", "in_order": [{"state": "the surface before the step", "is": "a minimum", "bonded_neighbours_Å": {"Si47": "Si55 2.35, Ge38 2.39, Ge39 2.40, Ge50 2.40"}, "loewdin_charges_e": {"Si47": 0.03, "mean of all atoms": 0.04}, "gap_eV": {"r²SCAN+rVV10": 1.4, "HSE06-D3(BJ)": 1.82}, "band_edges_from_the_vacuum_eV": {"r²SCAN+rVV10": {"highest_filled": -7.02, "lowest_empty": -5.61}, "HSE06-D3(BJ)": {"highest_filled": -7.36, "lowest_empty": -5.54}}, "dipole_e_Å": -1.38}, {"state": "the arriving gas", "is": "a molecule of F₂", "lengths_Å": {"F81–F82": 1.4}, "bonded_neighbours_Å": {"F81": "F82 1.40", "F82": "F81 1.40"}, "loewdin_charges_e": {"F81": 0.02, "F82": 0.02, "mean of all atoms": 0.02}, "homo_lumo_gap_eV": {"r²SCAN+rVV10": 4.73, "HSE06-D3(BJ)": 7.19}}, {"state": "the path's start", "is": "a minimum", "energy_eV": -0.28, "lengths_Å": {"F81–F82": 1.42, "Si47–F81": 3.33}, "bonded_neighbours_Å": {"Si47": "Si55 2.35, Ge38 2.40, Ge50 2.40, Ge39 2.40", "F81": "F82 1.42", "F82": "F81 1.42"}, "loewdin_charges_e": {"Si47": 0.04, "F81": 0.0, "F82": 0.0, "mean of all atoms": 0.04}, "gap_eV": {"r²SCAN+rVV10": 1.05, "HSE06-D3(BJ)": 1.83}, "dipole_e_Å": -1.38}, {"state": "the saddle", "is": "a saddle", "energy_eV": -0.22, "lengths_Å": {"F81–F82": 1.44, "Si47–F81": 2.83}, "imaginary_wavenumber_per_cm": 137, "bonded_neighbours_Å": {"Si47": "Si55 2.35, Ge39 2.40, Ge38 2.41, Ge50 2.41", "F81": "F82 1.44", "F82": "F81 1.44"}, "loewdin_charges_e": {"Si47": 0.06, "F81": -0.03, "F82": 0.0, "mean of all atoms": 0.04}, "gap_eV": {"r²SCAN+rVV10": 0.45, "HSE06-D3(BJ)": 1.4}, "dipole_e_Å": -1.4}, {"state": "the path's end", "is": "a minimum", "energy_eV": -5.06, "lengths_Å": {"F81–F82": 2.59, "Si47–F81": 1.71}, "bonded_neighbours_Å": {"Si47": "F81 1.71, Si55 2.33, Ge39 2.37, Ge38 2.39", "F81": "Si47 1.71, Ge50 1.98", "F82": "Ge44 1.86"}, "loewdin_charges_e": {"Si47": 0.58, "F81": -0.39, "F82": -0.53, "mean of all atoms": 0.04}, "gap_eV": {"r²SCAN+rVV10": 1.23, "HSE06-D3(BJ)": 1.62}, "dipole_e_Å": -1.37, "other_bonds_since_the_reactants": "Ge44–F82 and Ge50–F81 formed, and Si47–Ge50 parted"}]}, "structures": {"about": "Positions in Å of the reacting groups and the atoms that hold them, with the vacuum along +z. The minima and saddles are r²SCAN+rVV10's. The slab is periodic in its plane, so two bonded atoms may be printed a cell apart.", "the path's start": "Ge38 11.05 8.33 12.40; Ge39 8.34 11.06 12.63; Ge44 6.84 12.47 13.97; Si47 9.76 9.64 13.94; Ge50 8.81 7.74 15.07; Si55 11.56 10.61 15.09; F81 8.29 10.39 16.83; F82 8.33 11.81 16.86", "the saddle": "Ge38 11.04 8.32 12.41; Ge39 8.34 11.06 12.64; Ge44 6.85 12.48 13.97; Si47 9.76 9.64 13.96; Ge50 8.81 7.73 15.08; Si55 11.57 10.61 15.09; F81 8.41 10.53 16.28; F82 8.36 11.90 16.74", "the path's end": "Ge38 11.00 8.31 12.44; Ge39 8.31 11.12 12.58; Ge44 7.11 12.25 14.39; Si47 9.88 9.87 13.85; Ge50 8.63 7.09 15.39; Si55 11.66 10.73 15.09; F81 9.08 8.99 15.08; F82 8.30 11.42 15.56"}, "notes_on_the_results": {"doubts": ["By the path's end, Si47–Ge50 parted too. The search didn't ask for that, and the energies include it."]}, "run_times": ["r²SCAN+rVV10 relaxation, with the learned potential PET-MAD choosing the steps, 9 runs (80 to 82 atoms): 42 to 183 s each on 16 vCPUs (AMD EPYC, Intel Xeon).", "r²SCAN+rVV10 single point, with a search for lower electronic states, 12 runs (80 to 82 atoms): 64 to 365 s each on 16 vCPUs (AMD EPYC, Intel Xeon, Intel Xeon Platinum 8488C).", "search for the step's paths with the learned potential PET-MAD and D3(BJ), 2 runs (82 atoms): 268 to 2,522 s each on 16 vCPUs (AMD EPYC, Intel Xeon).", "starts for a second search with the learned potential PET-MAD and D3(BJ), 2 runs (82 atoms): 154 to 214 s each on 8 vCPUs (AMD EPYC, Intel Xeon).", "searches for saddles and their ends with a learned potential, and not DFT, 2 runs (82 atoms): 53 to 180 s each on one shared H100.", "search for the lowest product with the learned potential PET-MAD and D3(BJ) (82 atoms): 141 s on 16 vCPUs (Intel Xeon).", "r²SCAN+rVV10 relaxation of a molecule in the DFT code, with the learned potential PET-MAD choosing the steps (2 atoms): 16 s on 8 vCPUs (AMD EPYC).", "r²SCAN+rVV10 single point of a molecule in the DFT code, with a search for lower electronic states (2 atoms): 18 s on 8 vCPUs (AMD EPYC).", "rev-vdW-DF2 single point of a molecule in the DFT code, with a search for lower electronic states (2 atoms): 8 s on 8 vCPUs (AMD EPYC).", "RPBE single point of a molecule in the DFT code, with a search for lower electronic states (2 atoms): 5 s on 8 vCPUs (AMD EPYC).", "HSE06-D3(BJ) single point of a molecule in the DFT code, with a search for lower electronic states (2 atoms): 14 s on 8 vCPUs (AMD EPYC).", "ωB97M-V single point of a molecule in the DFT code, with a search for lower electronic states (2 atoms): 33 s on 8 vCPUs (AMD EPYC).", "rev-vdW-DF2 single point, with a search for lower electronic states, 2 runs (80 to 82 atoms): 61 s each on 16 vCPUs (AMD EPYC).", "RPBE single point, with a search for lower electronic states, 2 runs (80 to 82 atoms): 62 to 67 s each on 16 vCPUs (AMD EPYC).", "HSE06-D3(BJ) single point, with a search for lower electronic states, 2 runs (80 to 82 atoms): 21 to 24 s each on one H200.", "ωB97M-V single point, with a search for lower electronic states, 2 runs (80 to 82 atoms): 53 to 57 s each on one H200.", "r²SCAN+rVV10 force constants by finite differences in the DFT code, 6 runs (80 to 82 atoms): 765 to 1,408 s each on 16 vCPUs (AMD EPYC 9755).", "r²SCAN+rVV10 force constants by finite differences in the DFT code (2 atoms): 20 s on 8 vCPUs (AMD EPYC).", "r²SCAN+rVV10 search for saddles and their ends in the DFT code, with the learned potential PET-MAD choosing the steps (82 atoms): 2,393 s on 16 vCPUs (AMD EPYC).", "rev-vdW-DF2 single points on 3 structures in the DFT code, with a search for lower electronic states (82 atoms): 914 s on 16 vCPUs (Intel Xeon).", "RPBE single points on 3 structures in the DFT code, with a search for lower electronic states (82 atoms): 559 s on 16 vCPUs (Intel Xeon Platinum 8488C).", "HSE06-D3(BJ) single points on 3 structures in the DFT code, with a search for lower electronic states (82 atoms): 3,363 s on 16 vCPUs (AMD EPYC 9755).", "search for open lines to the bond with the learned potential PET-MAD and D3(BJ) (82 atoms): 601 s on 16 vCPUs (AMD EPYC).", "r²SCAN+rVV10 search for a direct attack in the DFT code, with the learned potential PET-MAD choosing the steps, 2 runs (82 atoms): 1,353 to 3,421 s each on 16 vCPUs (AMD EPYC, Intel Xeon).", "search for an intact product with the learned potential PET-MAD and D3(BJ) (82 atoms): 308 s on 16 vCPUs (AMD EPYC)."]}